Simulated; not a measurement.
{"formula": "CrMoF6", "space_group": "R-3", "property": "band gap", "method": {"name": "HSE06, without phonons or spin–orbit coupling", "program": "dft", "known_error": "In our tests on 44 magnetic insulators of 3d metals, HSE06 missed the measured gap, mostly an edge of absorption, by 0.7 eV on average, and was usually too wide."}, "notes": ["Those differ slightly, which adds to the error of any difference between the runs, and can by itself fail a check.", "The least direct gap is taken within one spin.", "HSE06's band edges were sought on its k-mesh, at points where the ground state's bands lie at or near their edges, and where its own levels pointed to a narrower gap. So a place that symmetry doesn't fix is usually taken from those bands, and is only rough.", "Excitations within a partly filled d shell can absorb light far below this gap.", "An atomic sphere holds only a third to three quarters of a 4d or 5d ion's spin.", "Coordinates of k are in the reciprocal axes of the conventional cell.", "The remaining notes are on the crystal's structure and ground state.", "The gap in r²SCAN+U may be too narrow, but a U on Mo or W can also open a gap in a crystal that is really a metal.", "r²SCAN+U can choose the wrong magnetic order, or give one to a crystal that really has none."], "structure": {"cell": {"a": 5.067, "c": 13.883}, "sites": [["Cr", "3a", 0, 0, 0], ["Mo", "3b", 0, 0, 0.5], ["F", "18f", 0.0156, 0.3725, 0.7467]], "relaxed_in": "r²SCAN+U (U = 1 eV on Cr and 2.7 eV on Mo)", "starting_structure": "a calculated one from the Materials Project"}, "values": {"band_gap_eV": 3.2, "gap_type": "between opposite spins", "valence_top_at": "zone-boundary point k = (0, 0, 1.5)", "conduction_bottom_at": "zone-boundary point k = (0, 0.5, 1)", "least_direct_gap_eV": 4.08, "least_direct_gap_at": "near k = (0, 0.25, 0.5)", "sizes_of_the_largest_moments_within_atomic_spheres_μB": {"Cr": 2.4, "Mo": 1.76}}, "ground_state": {"method": "r²SCAN+U", "program": "dft", "energy_above_hull_meV_per_atom": 0, "band_gap_eV": 3.07, "magnetic_order": "ferrimagnetic"}, "notes_on_the_results": {"notes": ["The valence top is in the spin of the negative moments, and the conduction bottom in the other."]}, "run_times": {"this_property": ["HSE06 single point (8 atoms, 4×4×4 k-mesh, spin-polarised): 11 s on 16 vCPUs (AMD EPYC).", "PBEsol+U single point (8 atoms, 3×3×3 k-mesh, spin-polarised): 5 s on 4 vCPUs (AMD EPYC).", "HSE06 single point (8 atoms, 4×4×4 k-mesh, spin-polarised): 22 s on 16 vCPUs (AMD EPYC).", "Together these used 9.1 vCPU-minutes."]}}